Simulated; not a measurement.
{"formula": "NdZnSbO", "space_group": "P4/nmm", "property": "electric field gradients and quadrupole couplings", "method": {"name": "r²SCAN", "program": "our DFT code", "known_error": "In our tests on 74 crystals, 83 quadrupole couplings of various elements lay typically 10% from the measured ones, and within 25% four times in five, though small ones can be far off."}, "notes": ["The gradients are for atoms at rest. Vzz is the tensor's principal value of largest size. A coupling is the size of eQVzz/h, for the isotope's tabulated quadrupole moment Q (Stone, IAEA, INDC(NDS)-0833, 2021).", "Spin–orbit coupling is left out, which can move the gradients at and beside Sb. In our tests it moved some heavy elements' by next to nothing, and Bi's in Bi₂Se₃ by over half.", "Any hyperfine field from the 4f moments of Nd is left out.", "The remaining notes are on the crystal's structure and ground state.", "Nd is calculated as trivalent, with its 4f electrons held in the core, so their moment and levels are left out. Its PAW file is pslibrary's, regenerated with an added f projector that was set by agreement with VASP.", "The ground state's band edges weren't searched for again with spin–orbit coupling, so its gap with that may be too wide. The ground state's two gaps alone don't show whether spin–orbit coupling has inverted the bands.", "With spin–orbit coupling a gap in r²SCAN is usually too narrow, unless the bands are inverted, so it needn't be nearer the real one than the gap without.", "The ground state's values with spin–orbit coupling are our DFT code's without it, plus the changes that VASP finds in r²SCAN, since our DFT code can't add it with our PAW files that hold 4f electrons in the core."], "caution": "The crystal's structure or ground state is in some doubt; see the notes after the results.", "structure": {"origin_choice": 2, "cell": {"a": 4.171, "c": 9.57}, "sites": [["Nd", "2c", 0.25, 0.25, 0.3829], ["Zn", "2a", 0.75, 0.25, 0], ["Sb", "2c", 0.25, 0.25, 0.8191], ["O", "2b", 0.75, 0.25, 0.5]], "relaxed_in": "r²SCAN", "starting_structure": "a calculated one from the Materials Project"}, "values": {"sites": {"Nd": {"Vzz_1e21_V_per_m2": null}, "Zn": {"Vzz_1e21_V_per_m2": -1.03, "asymmetry": 0.0, "isotope": "67Zn", "quadrupole_coupling_size_MHz": 3.04, "highest_NQR_line_MHz": 0.912}, "Sb": {"Vzz_1e21_V_per_m2": 4.14, "asymmetry": 0.0, "Vzz_axis": "along c", "isotope": "121Sb", "quadrupole_coupling_size_MHz": 54.3, "highest_NQR_line_MHz": 16.3}, "O": {"Vzz_1e21_V_per_m2": 0.06, "asymmetry": 0.0, "isotope": "17O", "quadrupole_coupling_size_MHz": 0.037, "highest_NQR_line_MHz": 0.011}}}, "ground_state": {"method": "r²SCAN", "program": "our DFT code", "energy_above_hull_meV_per_atom": 0, "magnetic_order_without_4f_moments": "none"}, "notes_on_the_results": {"notes": ["In 10²¹ V/m², Vzz comes out as +13.9 (asymmetry 0.00) at Nd. That isn't given as a value, since the 4f electrons are frozen as a round shell, which leaves out their own gradient.", "By Löwdin's projections, Sb's p orbital along the axis of Vzz holds 1.46 electrons, and the two across it 1.49 each on average. These counts move charge from anions to cations, so they compare only between sites with like neighbours, and to about 0.03 electron. In our tests an imbalance of under 0.2 electron followed the gradient poorly.", "The remaining notes are on the crystal's structure and ground state.", "Without spin–orbit coupling, a narrow gap in r²SCAN of a compound of Sb, Te, Hg or Tl can be too wide as well as too narrow."]}, "run_times": {"this_property": ["Our DFT code, r²SCAN single point with electric field gradients (8 atoms, 256 k-points): 10 s on 4 vCPUs (AMD EPYC).", "Our DFT code, r²SCAN single point (8 atoms, 256 k-points): 11 s on 4 vCPUs (AMD EPYC).", "Together these used 84 vCPU-seconds."]}}